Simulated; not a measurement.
{"material": "amorphous Ge₄₈Sb₇Se₃₀Te₁₅", "family": "selector and phase-change alloys", "design": {"base": "Ge", "second": "Te", "second_percent": 15, "third": "Se", "third_percent": 30, "fourth": "Sb", "fourth_percent": 7}, "nominal_atomic_percent": {"Ge": 48.0, "Sb": 7.0, "Se": 30.0, "Te": 15.0}, "method": "One cell of this glass, which learned potentials quenched from the melt and DFT then relaxed. One cell's values scatter about the glass's. The melts were cooled under a load, which was chosen to bring six trial glasses near their measured densities. So fast a quench leaves more disorder than a real glass has, and the composition may really crystallise or unmix. VASP then calculated the cells in r²SCAN+rVV10 at one k-point, without spin. A cell counts as relaxed if no force is over 0.15 eV/Å. A learned potential proposes how the ions follow a strain or a field, and directions in which it slides are pinned. That can leave one cell's modulus a fifth too high. The moduli are Voigt's averages, an upper bound. Neighbours are counted within 0.4 Å of the sum of their covalent radii but not across four-membered rings, and their means are over the atoms. The mean bond length averages each kind of bond's median. The formation energy is from the elements' crystals and molecules, whose runs had their own cutoff and k-meshes, with no correction. The electrons' responses are plain r²SCAN's. The spectrum is of independent electrons on a finer mesh, with the empty bands raised by HSE06's shift. Tauc's line is fitted where α is 100,000 to 400,000 per cm. The index is at 1550 nm, from that spectrum alone. The index leaves out the defects' absorption, below the Tauc gap or under 0.25 eV in r²SCAN. A nearly gapless cell's index can be a fifth from the others'.", "check_against_measurements": {"summary": "Against measurements on chalcogenide films and glasses, this method's mean error, and its root-mean-square error in a change, were: density 3% low and 4% (32 cases, and 1 with no value); Young's modulus 14% low and 20% (32 cases); index 7% high and 11% (18 cases); dielectric constant κ 4% high and 24% (8 cases, and 2 with no value); Tauc gap 22% low and 29% (27 cases). Over amorphous materials of all sorts, they were 1% high and 2% for 50 bond lengths, and 1% high and 13% for 53 coordination numbers. Between like materials the Tauc gap did no better than predicting no change. There were too few cases to judge dielectric constant κ. No formation energy or thermal conductivity was compared.", "properties": {"density": {"bar": "met", "least_change_taken_as_resolved": "10%"}, "Young's modulus": {"bar": "missed, with an error in a change of 20%, against a bar of 13% and 44% for predicting no change", "least_change_taken_as_resolved": "22%"}, "refractive index": {"bar": "missed, with an error in a change of 11%, against a bar of 3.5% and 22% for predicting no change", "least_change_taken_as_resolved": "13%"}, "mean bond length": {"bar": "missed, with an error in a change of 2.7% among films, against a bar of 2% and 22% for predicting no change", "least_change_taken_as_resolved": "4%"}, "mean coordination number": {"bar": "missed, with an error in a change of 13% (15% among films), against a bar of 10% and 69% for predicting no change", "least_change_taken_as_resolved": "17%"}}, "failed": {"Tauc gap, between like materials": "an error in a change of 29%, against a bar of 9% and 24% for predicting no change"}}, "atoms_in_the_cell": {"Ge": 48, "Sb": 6, "Se": 30, "Te": 15}, "density_g_per_cm3": 5.17, "youngs_modulus_gpa": 35.669, "mean_coordination": 3.071, "mean_bond_length_angstrom": 2.575, "formation_energy_ev_per_atom": -0.036, "refractive_index": 4.311, "tauc_gap_ev": 0.608, "bulk_modulus_gpa": 23.348, "shear_modulus_gpa": 14.321, "hse06_gap_between_levels_at_gamma_ev": 0.946, "failures": ["It gave no response to a field. The electrons didn't reach self-consistency."], "structure_from_the_learned_potential": {"cubic_cell_side_angstrom": 13.953, "positions_angstrom": {"Ge": [[13.626, 8.394, 13.474], [6.638, 6.84, 9.252], [8.778, 1.324, 1.203], [5.08, 5.199, 8.14], [0.588, 2.975, 4.085], [5.805, 0.985, 13.29], [12.249, 3.307, 11.141], [10.899, 2.335, 1.981], [0.856, 9.607, 7.072], [12.281, 10.042, 4.836], [3.567, 10.34, 4.432], [12.435, 6.342, 8.32], [4.129, 13.503, 5.911], [7.985, 3.992, 12.053], [12.533, 13.554, 3.48], [12.559, 10.998, 1.227], [7.066, 9.793, 12.724], [0.69, 7.864, 2.782], [3.052, 7.88, 10.884], [2.587, 6.544, 8.534], [10.507, 7.736, 9.015], [0.346, 1.022, 2.378], [13.445, 11.66, 12.852], [8.023, 3.575, 0.569], [6.798, 3.463, 8.647], [8.101, 5.595, 3.69], [12.423, 12.381, 5.654], [2.727, 9.997, 12.213], [11.328, 13.012, 9.916], [13.428, 1.224, 11.992], [5.049, 10.756, 7.628], [3.356, 5.629, 4.704], [8.381, 7.931, 1.416], [4.888, 11.045, 13.01], [13.877, 5.958, 13.351], [7.921, 6.408, 11.395], [4.816, 2.042, 5.948], [13.17, 4.029, 8.984], [6.579, 2.492, 4.114], [7.504, 10.853, 2.744], [9.8, 1.497, 7.22], [2.748, 4.966, 1.442], [1.892, 4.88, 12.28], [9.856, 2.953, 10.73], [9.529, 7.275, 5.165], [0.78, 12.664, 6.927], [13.826, 8.111, 5.192], [12.633, 2.003, 7.581]], "Sb": [[2.24, 0.415, 12.018], [1.333, 11.882, 10.878], [8.335, 8.159, 7.515], [9.072, 11.166, 7.992], [10.123, 7.92, 11.649], [4.757, 0.277, 1.832]], "Se": [[3.269, 9.128, 6.72], [6.698, 7.439, 13.305], [3.778, 6.262, 12.545], [11.718, 13.384, 12.405], [13.379, 0.467, 9.385], [9.471, 0.754, 9.734], [8.519, 3.549, 4.999], [7.466, 0.464, 3.038], [8.715, 10.081, 10.987], [10.894, 12.533, 1.992], [0.064, 10.912, 3.091], [5.64, 11.749, 5.163], [6.641, 8.557, 3.012], [0.316, 7.855, 8.887], [2.178, 12.569, 4.751], [2.331, 3.085, 13.701], [12.848, 9.635, 11.616], [11.495, 1.764, 4.176], [10.1, 12.981, 6.268], [6.148, 2.983, 10.944], [3.149, 7.399, 3.168], [11.795, 5.247, 12.481], [3.056, 3.464, 3.516], [11.896, 8.67, 1.135], [12.923, 2.109, 0.674], [3.688, 12.767, 8.189], [4.964, 13.112, 11.82], [10.025, 9.409, 4.124], [8.681, 10.301, 0.547], [1.669, 9.441, 0.35]], "Te": [[1.027, 1.529, 6.39], [10.076, 4.869, 1.693], [5.872, 3.993, 1.926], [9.36, 4.393, 8.595], [1.398, 5.342, 6.29], [11.982, 6.199, 5.704], [1.93, 13.456, 0.767], [4.964, 11.427, 1.666], [6.797, 1.1, 7.538], [11.6, 9.994, 8.241], [5.679, 6.092, 5.727], [5.311, 8.953, 10.099], [13.919, 5.306, 1.956], [1.791, 4.151, 9.733], [8.193, 13.736, 13.237]]}}, "structure_relaxed_by_dft": {"cubic_cell_side_angstrom": 13.976, "positions_angstrom": {"Ge": [[13.731, 8.446, 13.352], [6.667, 6.781, 9.248], [8.681, 1.465, 1.245], [5.097, 5.086, 8.17], [0.529, 3.074, 4.184], [5.779, 1.176, 13.385], [11.994, 3.277, 11.248], [10.857, 2.35, 2.104], [0.83, 9.576, 7.035], [11.944, 9.897, 5.176], [3.501, 10.353, 4.476], [12.376, 6.341, 8.384], [4.195, 13.344, 6.128], [8.194, 4.117, 12.115], [12.809, 13.409, 3.371], [12.705, 11.036, 1.232], [7.188, 10.017, 12.728], [0.724, 8.075, 2.777], [2.979, 7.959, 10.807], [2.565, 6.438, 8.511], [10.47, 7.833, 9.004], [0.406, 1.122, 2.395], [13.515, 11.747, 12.909], [7.983, 3.785, 0.639], [6.918, 3.436, 8.712], [8.024, 5.506, 3.821], [12.431, 12.344, 5.544], [2.825, 10.086, 12.144], [11.99, 12.746, 9.992], [13.395, 1.424, 12.272], [5.156, 10.483, 7.662], [3.365, 5.628, 4.699], [8.478, 7.916, 1.213], [4.957, 11.258, 12.912], [13.853, 6.008, 13.24], [7.996, 6.502, 11.369], [4.768, 1.878, 6.174], [13.057, 4.002, 9.133], [6.448, 2.448, 4.227], [7.491, 10.783, 2.721], [9.821, 1.294, 7.149], [2.838, 5.015, 1.474], [1.874, 4.901, 12.255], [9.649, 2.388, 10.971], [9.384, 7.111, 5.381], [0.697, 12.699, 7.066], [13.745, 8.116, 5.174], [12.615, 2.012, 7.584]], "Sb": [[2.116, 0.57, 12.03], [1.325, 11.98, 10.927], [8.273, 8.215, 7.61], [9.071, 11.633, 7.724], [10.15, 8.114, 11.636], [4.705, 0.26, 1.878]], "Se": [[3.271, 9.018, 6.721], [6.73, 7.629, 13.195], [3.725, 6.33, 12.481], [11.791, 13.477, 12.45], [13.504, 0.656, 9.464], [9.737, 13.702, 9.32], [8.451, 3.435, 5.095], [7.332, 0.478, 3.022], [8.777, 10.275, 10.94], [11.044, 12.588, 1.917], [0.32, 11.224, 2.916], [5.633, 11.659, 5.132], [6.663, 8.434, 2.78], [0.298, 7.818, 8.857], [2.176, 12.569, 4.96], [2.37, 3.157, 13.735], [12.913, 9.743, 11.542], [11.587, 1.724, 4.216], [10.003, 12.984, 5.672], [6.207, 3.188, 11.031], [3.128, 7.439, 3.197], [11.699, 5.333, 12.496], [2.995, 3.436, 3.531], [12.035, 8.746, 1.072], [12.918, 2.251, 0.751], [3.856, 12.475, 8.381], [4.907, 13.402, 11.851], [9.83, 9.261, 4.237], [8.795, 10.402, 0.543], [1.766, 9.405, 0.253]], "Te": [[1.045, 1.574, 6.44], [10.12, 4.927, 1.864], [5.84, 4.097, 2.086], [9.514, 4.027, 8.763], [1.336, 5.446, 6.223], [11.925, 6.118, 5.755], [1.875, 13.518, 0.71], [4.947, 11.46, 1.576], [6.873, 1.005, 7.621], [11.54, 10.086, 7.947], [5.682, 6.158, 5.805], [5.324, 8.927, 10.101], [0.052, 5.529, 1.885], [1.733, 4.062, 9.753], [8.18, 13.893, 13.268]]}}, "run_times": ["melt and quench on a learned NEP in LAMMPS, and an anneal on PET-MAD-S 1.6, 6 runs (99 to 101 atoms): 1,143 to 1,308 s each on 4 vCPUs (AMD EPYC).", "r²SCAN+rVV10 relaxation in VASP, 6 runs (99 to 101 atoms): 1,040 to 2,371 s each on 16 vCPUs (AMD EPYC).", "r²SCAN response to a field in VASP, with no result: 5,919 s on 16 vCPUs (AMD EPYC).", "r²SCAN+rVV10 elastic constants in VASP, 6 runs (99 to 101 atoms): 854 to 1,592 s each on 16 vCPUs (AMD EPYC).", "HSE06 levels in VASP, 4 runs (99 to 101 atoms): 176 to 378 s each on 16 vCPUs (AMD EPYC, Intel Xeon).", "r²SCAN optical spectrum in VASP, 4 runs (99 to 101 atoms): 588 to 652 s each on 16 vCPUs (AMD EPYC).", "r²SCAN response to a field in VASP, 3 runs (99 to 101 atoms): 2,261 to 6,665 s each on 16 vCPUs (AMD EPYC).", "r²SCAN+rVV10 force constants in VASP, 3 runs (99 to 101 atoms): 352 to 703 s each on 16 vCPUs (AMD EPYC, Intel Xeon)."]}